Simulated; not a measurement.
{"formula": "TiTa2Se4", "space_group": "C2/m", "property": "band gap", "method": {"name": "HSE06, without phonons or spin–orbit coupling", "program": "dft", "known_error": "In our tests HSE06 left no gap in two magnets that are measured to have one of about 1 eV or more."}, "notes": ["The calculation keeps the crystal's symmetry, so it could miss a gap that needs orbitals or charges to order, or atoms to pair.", "The remaining notes are on the crystal's structure and ground state.", "Without a U, r²SCAN can turn an insulating sulfide or selenide with moments into a metal, as r²SCAN did GaV₄S₈ in our tests, though most such metals had no gap in HSE06 either.", "r²SCAN can give a metal moments that are too large, or that the real one lacks, and can choose the wrong order."], "caution": "The crystal's structure or ground state is in some doubt; see the notes after the results.", "values": {"band_gap_eV": 0.0}, "structure": {"cell": {"a": 14.041, "b": 3.469, "c": 6.311, "beta": 114.68}, "sites": [["Ti", "2a", 0, 0, 0], ["Ta", "4i", 0.2559, 0, 0.3233], ["Se", "4i", 0.103, 0, 0.449], ["Se", "4i", 0.36, 0, 0.0207]], "relaxed_in": "r²SCAN", "starting_structure": "a calculated one from the Alexandria database"}, "ground_state": {"method": "r²SCAN", "program": "dft", "energy_above_hull_meV_per_atom": 34, "band_gap_eV": 0.0, "band_gap_with_spin_orbit_eV": 0.0, "magnetic_order": "ferromagnetic", "kind_of_order_is_decided_in_this_method": false}, "notes_on_the_results": {"notes": ["It isn't counted as a half-metal in HSE06: the majority spin has a gap of 0.07 eV, but the Fermi level lies at or beyond its lower edge.", "The remaining notes are on the crystal's structure and ground state.", "The magnetic order is undecided, since the lowest states are too close to rank with confidence."]}, "run_times": {"this_property": ["HSE06 single point with band energies, 2 runs (7 atoms, 135 k-points, bands at 13 k-points, spin-polarised): 62 to 70 s each on 16 vCPUs (AMD EPYC).", "PBEsol+U single point, 2 runs (7 atoms, 20 k-points, spin-polarised): 6 to 7 s each on 4 vCPUs (AMD EPYC).", "PBEsol+U search for the lowest filling of the orbitals (7 atoms, 20 k-points, spin-polarised, light settings): 20 s on 4 vCPUs (AMD EPYC).", "Together these used 37 vCPU-minutes."]}}